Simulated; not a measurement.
{"formula": "CsIrF6", "space_group": "P-1", "property": "refractive index and optical absorption", "method": {"name": "r²SCAN by independent particles, moved to HSE06's gap, without excitons, local fields, phonons or spin–orbit coupling", "program": "dft", "known_error": "We have no test on magnets, and in our tests on 54 other crystals with direct gaps over 1.2 eV, it missed the refractive index measured below the gap by 3% on average."}, "notes": ["Spin–orbit coupling, which is left out, may change the gap and this spectrum.", "The onsets share the error of HSE06's gap. In our one test on a magnet of a 4d or 5d metal HSE06's gap was about 2 eV wider than the measured one, and in 44 magnetic insulators of 3d metals it missed by 0.7 eV on average.", "The remaining notes are on the crystal's structure and ground state.", "The magnetic orders were compared without spin–orbit coupling, which is strong on Ir, and can change which is lowest.", "r²SCAN can choose the wrong magnetic order, or give one to a crystal that really has none."], "caution": "Some of these results are doubtful; see the notes after them.", "values": {"refractive_index_at_long_wavelengths": 1.64, "electronic_permittivity": 2.69, "refractive_index_at_589_nm": 1.49, "refractive_index_at_589_nm_by_polarisation": {"along a": 1.2, "at 44° from c": 1.59, "at 36° from b": 1.66}, "birefringence_at_long_wavelengths": 0.022, "birefringence_at_589_nm": 0.454, "abbe_number": null, "onset_of_direct_absorption_at_1_per_μm_eV": 2.0, "onset_above_band_gap_eV": 0.0, "onset_of_direct_absorption_at_10_per_μm_eV": 5.11, "direct_absorption_at_589_nm_per_μm": 1.4, "efficiency_of_an_ideal_solar_cell_0.5_μm_thick_by_direct_absorption_percent": 6.1}, "structure": {"cell": {"a": 5.206, "b": 5.231, "c": 5.32, "alpha": 97.32, "beta": 96.11, "gamma": 96.87}, "sites": [["Cs", "1a", 0, 0, 0], ["Ir", "1h", 0.5, 0.5, 0.5], ["F", "2i", 0.1972, 0.586, 0.3212], ["F", "2i", 0.3135, 0.1948, 0.5768], ["F", "2i", 0.4261, 0.6902, 0.8082]], "relaxed_in": "r²SCAN", "starting_structure": "a calculated one from the Alexandria database"}, "ground_state": {"method": "r²SCAN", "program": "dft", "energy_above_hull_meV_per_atom": 0, "magnetic_order": "antiferromagnetic", "kind_of_order_is_decided_in_this_method": false}, "notes_on_the_results": {"notes": ["Every transition is moved up by 1.51 eV, which makes the least direct gap 2.00 eV, as in HSE06. That is also its band gap.", "The transition across r²SCAN's least direct gap is forbidden or nearly so: its Kane energy 2|p|²/m is under 0.01 eV. No transition at that point up to 3.0 eV higher has a mean Kane energy of 1 eV.", "Some polarisation reaches 1 per μm at 2.00 eV, but from 2.62 to 3.12 eV none does, and only at 3.16 eV do they all. The first polarisation lies at 4° from a and the last nearly perpendicular to the bc plane, 14° apart. In between, the strongest absorption falls back to 0.00 per μm, at 2.25 eV.", "Up to 9 eV, the mean ε₂, smoothed by 0.1 eV, has peaks of 0.13 at 2.6 eV, 0.32 at 3.2 eV, 4.6 at 5.5 eV and 0.45 at 6.7 eV.", "Light of 589 nm lies above the direct gap, so the index there is the real part of a complex one, which we haven't tested and which can change fast with the wavelength. The mean index doesn't rise from 656 nm to 486, where it is 1.71 and 1.68, so it has no Abbe number.", "Sunlight (AM1.5G) offers 14.6 mA/cm² above the band gap of 2.00 eV, of which a film 500 nm thick on a mirror, with no reflection at its front, absorbs 4.0. With only the radiative loss of a perfect absorber with that gap, a film's efficiency would be 6.1%. That is as uncertain as the absorption near the edge.", "The shift exceeds the gap that it corrects, so the strength of the absorption near the edge is uncertain. Where that absorption is strong, the index is uncertain too, even at long wavelengths. In a magnet one shift for all transitions is crude, and those within an ion's own shell, which colour many such crystals, are missing. If p, d or f levels of Ir form a band edge, spin–orbit coupling mixes them, which can brighten a weak or forbidden transition, though not one that parity forbids, and can shrink the spread between polarisations.", "A weaker band lies below the main absorption, and the onset at 1 per μm may be either's.", "The remaining notes are on the crystal's structure and ground state.", "The crystal's relaxation began in space group R-3m with 8 atoms in the primitive cell, and didn't keep that symmetry.", "The magnetic order is undecided, since the lowest states are too close to rank with confidence.", "The gap depends on the order: in r²SCAN and on the same k-points, another state, with a net moment of 2.0 μB per formula unit, has a gap that is 0.10 eV narrower.", "Without a U, the gap in r²SCAN of a compound with moments on an open d shell can be several times too narrow.", "By the formula's charges, its Ir has four 5d electrons, and in an octahedron spin–orbit coupling usually leaves such an ion with no moment (J = 0). So the real crystal may well have no moments on Ir, and no order of them. In our tests K₂OsBr₆ and Ba₂YIrO₆ kept their moments even with the coupling, though both are really non-magnetic (Warzanowski et al., doi:10.1103/PhysRevB.108.125120, 2023; and Hammerath et al., arXiv:1707.06027, 2017)."]}, "run_times": {"this_property": ["HSE06 single point with band energies (32 atoms, 18 k-points, bands at 7 k-points, spin-polarised): 2.0 min on 32 vCPUs (Intel Xeon).", "r²SCAN single point with independent-particle optics (32 atoms, 72 k-points, 36-point k-mesh for the optics, 269 bands, k·p interpolation between the k-points, spin-polarised): 3.7 min on 16 vCPUs (Intel Xeon).", "r²SCAN single point with independent-particle optics (32 atoms, 72 k-points, 1 k-point for the optics, 58 empty bands, spin-polarised): 1.9 min on 16 vCPUs (Intel Xeon).", "Together these used 2.6 vCPU-hours."]}}